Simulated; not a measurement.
{"formula": "Ca3Cu2Ag4", "space_group": "C2/m", "property": "relaxed structure and formation energy", "method": {"name": "r²SCAN", "program": "dft", "known_error": "On alloys and other crystals with few anions or none in our tests, it missed measured formation enthalpies by 0.05 eV per atom and volumes by 1.5% on average. Its competing phases and elements may have used any of our builds. Put on one zero, their energies agreed within 0.13 meV per atom in nine of ten, but about one magnetic run in fifty ended in another state."}, "notes": ["The hull is built from a list of measured and predicted phases of these elements, in the same method. Most of those were relaxed by a learned potential and then loosely by DFT, which in a few left the potential's cell as it was.", "In our tests the cohesive energies of 22 transition metals missed by 0.4 eV per atom on average, and a compound carries its elements' errors in proportion.", "The states at the Fermi level are averaged over about 0.1 eV.", "A label such as Ca1 counts that element's sites, in the structure's order.", "The formation energy is relative to fcc Ca, fcc Cu and fcc Ag.", "Our list of phases has no other structure of this formula, so none was compared."], "structure": {"cell": {"a": 10.652, "b": 4.488, "c": 8.86, "beta": 113.06}, "sites": [["Ca", "2a", 0, 0, 0], ["Ca", "4i", 0.317, 0, 0.3591], ["Cu", "4i", 0.4176, 0, 0.7422], ["Ag", "4i", 0.0198, 0, 0.3548], ["Ag", "4i", 0.2716, 0, 0.9199]], "relaxed_in": "r²SCAN", "before_relaxation": {"source": "a calculated one from the Alexandria database", "space_group": "C2/m", "cell": {"a": 10.848, "b": 4.522, "c": 9.005, "beta": 113.83}, "sites": [["Ca", "2a", 0, 0, 0], ["Ca", "4i", 0.3186, 0, 0.3581], ["Cu", "4i", 0.4119, 0, 0.7389], ["Ag", "4i", 0.024, 0, 0.358], ["Ag", "4i", 0.2713, 0, 0.92]]}}, "values": {"formation_energy_eV_per_atom": -0.176, "energy_above_hull_meV_per_atom": 67, "cohesive_energy_eV_per_atom": 3.01, "band_gap_eV": 0.0, "states_at_fermi_level_per_eV_per_atom": 0.35, "unenhanced_sommerfeld_coefficient_mJ_per_K2_per_mol_of_atoms": 0.82, "density_g_per_cm3": 5.78, "volume_Å3_per_atom": 21.65, "magnetic_order": "none", "dimensions_of_bonding": 3, "is_polar": false, "nearest_neighbours_Å": {"Cu–Ag": 2.58, "Ca–Ag": 3.07}, "neighbours": {"Ca1": "8 Ag (2 at 3.07, 4 at 3.18 and 2 at 3.24 Å), 4 Cu at 3.07 Å and 2 Ca at 3.62 Å", "Ca2": "8 Ag (7 at 3.13 to 3.32 and 1 at 3.73 Å), 4 Cu (1 at 3.13, 2 at 3.21 and 1 at 3.28 Å) and 2 Ca at 3.62 and 3.72 Å", "Cu": "3 Ag (2 at 2.58 and 1 at 2.61 Å) and 6 Ca at 3.07 to 3.28 Å", "Ag1": "2 Cu at 2.58 Å, 2 Ag at 2.77 and 3.11 Å and 6 Ca at 3.07 to 3.32 Å", "Ag2": "1 Cu at 2.61 Å, 3 Ag (2 at 2.79 and 1 at 3.11 Å) and 6 Ca (5 at 3.18 to 3.24 and 1 at 3.73 Å) [1 more Cu at 3.49 Å]"}, "lowest_mixture_of_other_formulas": [{"formula": "CaAg2", "space_group": "Imma", "share_of_atoms": 0.467, "formation_energy_eV_per_atom": -0.28, "structure_is_from": "the Materials Project"}, {"formula": "CaAg", "space_group": "Cmcm", "share_of_atoms": 0.267, "formation_energy_eV_per_atom": -0.306, "structure_is_from": "the Materials Project"}, {"formula": "CaCu5", "space_group": "P6/mmm", "share_of_atoms": 0.267, "formation_energy_eV_per_atom": -0.115, "structure_is_from": "the Materials Project"}], "energy_above_that_mixture_meV_per_atom": 67}, "notes_on_the_results": {"notes": ["DFT reaches this structure both by itself and after a learned potential has taken the relaxation's first steps. No distortion of lower symmetry was looked for, except any that an order of spins or orbitals brings, so the crystal may be unstable against one.", "No lower state came from starting with parallel spins."]}, "run_times": {"relaxation_and_ground_state": ["The learned potential PET-MAD, first guess at the structure, which DFT may not use (9 atoms): 12 s on 4 vCPUs (Intel Xeon).", "r²SCAN single point, 3 runs (9 atoms): from 13 s (192 k-points, light settings) to 17 s (64 k-points, spin-polarised) on 4 vCPUs (AMD EPYC), summing to 46 s.", "r²SCAN single point, 3 runs (9 atoms): from 8 s (192 k-points, spin-polarised, light settings) to 17 s (480 k-points) on 16 vCPUs (AMD EPYC), summing to 35 s.", "r²SCAN relaxation, 4 runs (9 atoms): from 9 s (81 k-points, 5 steps) to 24 s (480 k-points, 5 steps) on 16 vCPUs (AMD EPYC), summing to 69 s.", "r²SCAN single point with band energies (9 atoms, 240 k-points, bands at 314 k-points): 24 s on 16 vCPUs (AMD EPYC).", "Together these used 38 vCPU-minutes."]}}